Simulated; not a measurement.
{"formula": "Ti13Bi3", "space_group": "Amm2", "property": "Bader charges", "method": {"name": "r²SCAN, with Bader's analysis of the density", "program": "our DFT code", "known_error": "In our tests on over 100 crystals, our DFT code's and VASP's mean charges of an element differed by 0.01 e in the median, and by about 0.3 e at most, in perchlorates, where our DFT code's match a calculation with all the electrons."}, "notes": ["Sites are numbered by element in the order of the structure's list, and are given only where an element's atoms differ by 0.05 e or more.", "A Bader charge is not an oxidation state: in a salt it's usually smaller, and in an alloy it also counts how the atoms share the space.", "Our own script averages the atoms' charges, and gives any maximum of the density on a bond between two like atoms of a non-metal or metalloid to those atoms.", "Electrons between the atoms, as in an electride, count as an atom's unless the density has a maximum there.", "The values leave out spin–orbit coupling.", "The remaining notes are on the crystal's structure and ground state.", "r²SCAN can give a metal moments that are too large, or that the real one lacks, and can choose the wrong order."], "structure": {"cell": {"a": 7.459, "b": 8.771, "c": 9.243}, "sites": [["Ti", "2a", 0, 0, 0], ["Ti", "2a", 0, 0, 0.4747], ["Ti", "2b", 0.5, 0, 0.4836], ["Ti", "4c", 0.2508, 0, 0.2584], ["Ti", "4d", 0, 0.2272, 0.2367], ["Ti", "4e", 0.5, 0.2422, 0.7431], ["Ti", "8f", 0.2468, 0.2486, 0.4845], ["Bi", "2b", 0.5, 0, 0.0263], ["Bi", "4c", 0.2337, 0, 0.7234]], "relaxed_in": "r²SCAN", "starting_structure": "a calculated one from the Alexandria database"}, "values": {"mean_charges_e": {"Ti": 0.32, "Bi": -1.4}, "charges_of_unlike_sites_e": {"Ti1": 0.27, "Ti2": 0.28, "Ti3": 0.23, "Ti4": 0.02, "Ti5": 0.19, "Ti6": 0.52, "Ti7": 0.48}, "mean_basin_volumes_Å3": {"Ti": 16.3, "Bi": 30.1}}, "ground_state": {"method": "r²SCAN", "program": "our DFT code", "energy_above_hull_meV_per_atom": 53, "magnetic_order": "ferrimagnetic"}, "run_times": {"this_property": ["Our DFT code, r²SCAN single point with Bader charges (16 atoms, 288 k-points, spin-polarised): 3.8 min on 16 vCPUs (Intel Xeon)."]}}